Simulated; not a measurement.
{"formula": "HgVTeO6", "space_group": "C2/c", "property": "effective masses", "method": {"name": "r²SCAN without spin–orbit coupling or phonons, as the bare bands' conductivity masses, averaged over each edge's carriers at 300 K", "program": "The DFT code and BoltzTraP2 26.3.1"}, "notes": ["A carrier's mass is the harmonic mean over directions.", "The distance to the next band is the least at one k-point, among the states within 0.1 eV of the edge.", "The moments are held in their order, which a real crystal may have lost at 300 K. Another order, even of nearly the same energy, can halve or double a heavy mass.", "The remaining notes are on the crystal's structure and ground state.", "r²SCAN can choose the wrong magnetic order, or give one to a crystal that really has none."], "caution": "Some of these results are doubtful; see the notes after them.", "structure": {"cell": {"a": 5.091, "b": 9.212, "c": 10.275, "beta": 96.82}, "sites": [["Hg", "4a", 0, 0, 0], ["V", "4e", 0, 0.3034, 0.25], ["Te", "4e", 0, 0.6184, 0.25], ["O", "8f", 0.0996, 0.4554, 0.1463], ["O", "8f", 0.1688, 0.144, 0.138], ["O", "8f", 0.1792, 0.2403, 0.6531]], "relaxed_in": "r²SCAN", "starting_structure": "a calculated one from the Alexandria database"}, "values": {"electron_mass_mₑ": 3.1, "electron_masses_by_direction_mₑ": {"along a": 1.1, "along b": 19, "normal to the ab plane": 44}, "electron_density_of_states_mass_mₑ": 5.1, "effective_density_of_conduction_states_at_300_K_per_cm3": 2.9e+20, "distance_to_the_next_conduction_band_of_its_spin_eV": 0.0, "hole_mass_mₑ": 14, "hole_masses_by_direction_mₑ": {"along b": 7.3, "at 18° from the normal to the bc plane": 20, "at 18° from c": 42}, "hole_density_of_states_mass_mₑ": 17, "effective_density_of_valence_states_at_300_K_per_cm3": 1.8e+21, "distance_to_the_next_valence_band_of_its_spin_eV": 0.0}, "ground_state": {"method": "r²SCAN", "program": "dft", "energy_above_hull_meV_per_atom": 28, "magnetic_order": "antiferromagnetic"}, "notes_on_the_results": {"notes": ["The gap of these bands, 0.94 eV, is well under HSE06's, 2.90, but HSE06 can overstate the gaps of such compounds, so either may be the nearer.", "The magnetic cell is twice as large as the crystal's primitive cell. That folds the bands, so the next band can be the same one, brought from another wavevector.", "The remaining notes are on the crystal's structure and ground state.", "The crystal's relaxation began in space group P-31c with 18 atoms in the primitive cell, and didn't keep that symmetry.", "Without a U, the gap in r²SCAN of a compound with moments on an open d shell can be several times too narrow."], "on_the_method": {"known_error": "We have no test on magnets or on bands as narrow as its electrons' and holes', whose masses depend strongly on the functional, and whose real carriers often hop as small polarons."}}, "run_times": {"this_property": ["r²SCAN single point with band energies, 6 runs (36 atoms, 128 k-points, spin-polarised): from 23 s (bands at 1 k-point) to 4.6 min (bands at 230 k-points) on 16 vCPUs, summing to 13 min.", "BoltzTraP2, band interpolation and Boltzmann transport (36 atoms, 10 bands, 482 irreducible k-points): 4 s on 4 vCPUs (Intel Xeon).", "Together these used 3.4 vCPU-hours."]}}